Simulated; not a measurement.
{"step": "Ir(MeCp)(chd)* → Ir(cyclo[C(CH2)CHCHCHCH])(chd)* + H*", "covered_by": "O*, 14 in the cell, or 7.7 a nm²", "abbreviations": {"MeCp": "methylcyclopentadienyl, C6H7", "chd": "1,3-cyclohexadiene, C6H8"}, "face": "Ir(211)", "about": "Part of a network of reactions for the thermal atomic layer deposition of Ir on itself. The slab was cut from the crystal at rev-vdW-DF2's lattice (a = 3.859 Å), and is 8.5 Å thick, with its lowest 50% of atoms held. It has (111) terraces three atoms wide, between (100) steps. In rev-vdW-DF2's tests of this slab with Cl, CO and an adatom, a finer k-mesh than the energies' moved an energy of adsorption by up to 0.008 eV (0.4%), a wider cell (where the site was the same) by 0.009 eV (0.5%), and more held layers by 0.02 eV (1.2%), where the percentages are of those energies' mean size.", "method": "Plane-wave PAW DFT in our DFT code. rev-vdW-DF2 made the structures and vibrations, from starts that learned potentials proposed, and r²SCAN+rVV10, optB88-vdW and RPBE are single points on those structures. optB88-vdW is close kin to rev-vdW-DF2, so their agreement shows little. RPBE has no dispersion, so it binds large fragments too weakly, to the slab and to each other. A star marks what is adsorbed. Energies are electronic, with no zero-point energy unless they say so. PET-MAD ran with D3 dispersion. The slab is Ir120, with its lowest 60 atoms held, in a cell of 1.82 nm² by 27.5 Å, with a dipole correction. Its k-mesh is 2×2 shifted for structures and 2×2 shifted for energies, which are extrapolated from a Gaussian smearing of 0.2 eV. Each energy had a search for lower electronic states. rev-vdW-DF2's also tested for a magnet, and the other methods have spin only where it found one. In a bond or a structure the slab's atoms are marked (s) and the layer's (l), and z is from the slab's highest atom under the layer alone. Atoms count as bonded within 1.22 times the sum of their covalent radii plus 0.1 Å, and hollows of different stacking aren't told apart. Wavenumbers are with the slab held still, so by the reduced mass the stretch of a bond to one of its atoms is too low, by up to about half where that atom is much the lighter. The layer is held still too, so the stretch of a heavy atom's bond to one of its light atoms can be several times too low. The layer's copies are spectators, and whatever the equation names is added to them. Every structure has that same count, which stay whole on the slab but are arranged anew, and its energy is taken against the layer alone, as its own search arranged it, which needn't be the lowest way. What is added can squeeze the spectators into the rest of a small cell, which can cost more than on a wide face at this coverage. Only a metal atom that is added, bare or in a complex, may bond to spectators, and not if one of its ligands is their like. Any other bond to one counts as another species, and so as another step. Whether such a layer would form, or last at a process's temperature, isn't tested here. Each reactant and product is at its lowest found, in a cell of its own with the whole layer. But Ir(MeCp)(chd)* was sought by landing the free molecule, so a lower form may lie behind a barrier. A path may pass through such a form, and the values still count from the given one.", "the_layer_alone_in_rev-vdW-DF2": {"copies_by_their_bonds": {"O to 2 Ir": 10, "O to 3 Ir": 4}}, "search": "The learned potential PET-MAD began 18 scans and 40 guesses with the bonds half made, tried tops in 64 further arrangements of the spectators, and refined the lowest. DFT tried 3 of its lowest paths, and a lower one may exist. Moves between sites, of the spectators too, are taken to be faster than the step.", "known_errors": ["Against 15 barriers of small molecules on Ru, Rh, Ir and NiAl, derived from measurements (three are those of functionals that match molecular beams, one of them RPBE), the mean absolute error was 0.41 eV (46% of the mean size) in rev-vdW-DF2, 0.50 (55%) in r²SCAN+rVV10, 0.35 (39%) in optB88-vdW and 0.16 (18%) in RPBE. On average rev-vdW-DF2 put the 7 from the gas 0.56 eV (77%) too low, the 5 splittings on the surface 0.29 eV (31%) too low and the 3 recombinations 0.28 eV (22%) too high. In rev-vdW-DF2, 29 differences between them of over 0.2 eV (0.87 on average) were 58% off, and 86% had the right sign. So rev-vdW-DF2 missed our pass mark (0.2 eV and 25%, with differences under 50% off and 85% right in sign). RPBE met it. Trends between faces are barely tested. No measured case had a halogen, a precursor or a large ligand, or was on Mo or a silicide.", "In all 26 whole reactions that were checked against tabulated enthalpies (of metal halides, carbonyls and RuO₄), all four methods put the way from the gaseous precursor to the film too far uphill, by a mean 1.6 to 1.9 eV a molecule (47% to 57% of the mean size). Their spread doesn't show this error, and how it's shared among the steps is unknown.", "That check is of clean faces. Among spectators only two values were checked, water's binding among O on Ru and CO's barrier to burning among O on Rh (with 0.44 of a layer, against the measured 0.5), and the mean absolute error was 0.18 eV (20% of the mean size) in rev-vdW-DF2, 0.33 (37%) in r²SCAN+rVV10, 0.18 (21%) in optB88-vdW and 0.27 (30%) in RPBE. These are too few for a pass.", "A lower arrangement may exist. A fragment that is no step's reactant has seldom had such a start.", "Of 161 random states and tops on covered faces, a search twice as long from another seed found one lower by over 0.1 eV for 29 (18%), by 1.12 eV at most, and only a higher one for 25. It found one for 1 of the 2 that had none.", "In 14 random cases with no spin in the narrower cells, VASP's r²SCAN+rVV10 gave the saddles' heights over their two ends within 0.008 eV of this program's on average (1.0% of their mean size), and 0.04 eV at worst."], "outcome": "The top is a saddle that was converged on DFT's forces, with a negative curvature along its mode. DFT relaxations from its two sides gave the structures before and after it. Those could stop at 0.05 eV/Å, so either may be a shelf and no true minimum.", "top_above_the_reactants_eV": {"covered": {"rev-vdW-DF2": 1.18, "r²SCAN+rVV10": 0.87, "optB88-vdW": 1.34, "RPBE": 1.63, "range": "0.76 eV, 61% of their mean size (0.47 eV without RPBE)"}, "clean": {"rev-vdW-DF2": 1.42, "r²SCAN+rVV10": 1.45, "optB88-vdW": 1.57, "RPBE": 1.5}}, "top_above_the_free_molecule_eV": {"covered": {"rev-vdW-DF2": -1.15, "r²SCAN+rVV10": -2.14, "optB88-vdW": -1.01, "RPBE": 2.67, "range": "4.81 eV, 276% of their mean size (1.13 eV without RPBE)", "signs": "differ, but only by RPBE's"}, "clean": {"rev-vdW-DF2": -3.49, "r²SCAN+rVV10": -4.14, "optB88-vdW": -3.21, "RPBE": -0.45}}, "rise_of_the_top_from_the_clean_face_eV": {"rev-vdW-DF2": 2.34, "r²SCAN+rVV10": 2.0, "optB88-vdW": 2.2, "RPBE": 3.12, "range": "1.12 eV, 46% of their mean size (0.34 eV without RPBE)", "signs": "agree"}, "entrance": "PET-MAD pressed the molecule through the layer onto the slab and lifted it off in several ways, and DFT relaxed only the highest point of the lowest one or two, with the height of its centre held and springs that keep its bonds from stretching far, which can raise it. A point whose layer then moved by over 0.8 Å is passed over, so the easiest way in may be lower. It lay 2.8 Å from the slab, and at -1.33 eV against the free molecule in rev-vdW-DF2. So no clear barrier over the gas was seen, but the potential may hide one further in. In rev-vdW-DF2 it takes 0.7 eV/Å to hold it there, so it's on a steep slope, and the top lies elsewhere. The layer moved by up to 0.3 Å in that relaxation, so a point further in may lie higher.", "rates": {"about": "By transition-state theory, at kT/h over the highest in free energy of the top and the two sides, with no tunnelling, diffusion or count of equivalent paths. Where two fragments meet, a constant is per site, and is to be multiplied by both coverages. The adsorbate's atoms vibrate harmonically on a rigid slab, with imaginary modes and those under 50 cm⁻¹ raised to that, which understates the entropy of what is loosely bound. They leave out the layer's own vibrations and the entropy of its arrangements. The products apart have no energy here, so no rise to them is counted.", "°C": [200, 300, 400], "forward": {"rev-vdW-DF2_zero_point_change_to_the_top_eV": -0.14, "rev-vdW-DF2_prefactor_over_the_top_at_300_°C_per_s": "2.6e+12", "log10_rate_constant_per_s": {"rev-vdW-DF2": [1.4, 3.3, 4.7], "r²SCAN+rVV10": [4.6, 6.0, 7.0], "optB88-vdW": [-0.4, 1.9, 3.5], "RPBE": [-3.5, -0.7, 1.3], "range": [8.1, 6.7, 5.7], "range_without_RPBE": [5.0, 4.1, 3.5]}}, "from_the_gas": {"about": "Of an ideal gas that is trapped at every collision, and then either leaves or takes this step, on 15 sites a nm². It assumes a free way to where the path begins, which may be a ready hole in the layer, so the real chance may be orders of magnitude lower.", "collisions_per_site_and_s_at_10_Pa": [4300.0, 3900.0, 3600.0], "log10_chance_per_collision_if_the_way_in_is_free": {"rev-vdW-DF2": [0.0, 0.0, 0.0], "r²SCAN+rVV10": [0.0, 0.0, 0.0], "optB88-vdW": [0.0, 0.0, 0.0], "RPBE": [-34.8, -29.9, -26.4], "range": [34.8, 29.9, 26.4], "range_without_RPBE": [0.0, 0.0, 0.0]}}}, "in_rev-vdW-DF2": {"apart": {"Ir(MeCp)(chd)*": "Ir to 3 Ir; C to 1 Ir (×4)"}, "along_the_path": {"before": {"eV_against_the_top_on_the_structures_mesh": -0.96, "parting_C2–H5_Å": 1.1, "bonded": "Ir to 4 Ir; C to 1 Ir (×4)"}, "top": {"eV_against_the_top_on_the_structures_mesh": 0.0, "parting_C2–H5_Å": 1.47, "bonded": "Ir to 3 Ir; C to 1 Ir (×5); H to 2 Ir"}, "after": {"eV_against_the_top_on_the_structures_mesh": -0.35, "parting_C2–H5_Å": 2.32, "bonded": "Ir to 3 Ir; C to 1 Ir (×5); H to 2 Ir"}}, "at_the_top": {"bonds_to_the_slab_Å": {"Ir1–Ir(s)": [2.6, 2.73, 2.96], "C2–Ir(s)": [2.43], "H5–Ir(s)": [1.84, 1.9], "C6–Ir(s)": [2.18], "C7–Ir(s)": [2.22], "C9–Ir(s)": [2.26], "C11–Ir(s)": [2.13]}, "own_bonds_Å": {"C2–C6": 1.43, "C6–C7": 1.49, "C7–C9": 1.43, "C9–C11": 1.5, "Ir1–C13": 2.2, "C6–C13": 1.5, "C11–C13": 1.5, "Ir1–C15": 2.19, "Ir1–C17": 2.17, "C15–C17": 1.43, "Ir1–C19": 2.19, "C17–C19": 1.43, "C19–C21": 1.52, "C21–C24": 1.54, "Ir1–C27": 2.21, "C15–C27": 1.43, "C24–C27": 1.52}, "bader_charge_e": 0.52, "bader_charges_e": {"Ir1": 0.35, "C2": -0.05, "C6": -0.07, "C7": -0.08, "C9": -0.07, "C11": -0.1, "C13": -0.06, "C15": -0.09, "C17": -0.08, "C19": -0.06, "C21": 0.05, "C24": 0.05, "C27": -0.07}, "work_function_eV": {"the_layer_alone": 6.82, "with_it": 5.11}, "wavenumbers_cm-1": "679i 50 57 68 101 114 127 150 193 198 244 270 291 320 346 353 373 413 423 463 530 551 575 598 620 647 671 748 784 819 819 827 838 839 872 874 893 903 928 939 945 978 993 998 1000 1015 1020 1040 1043 1075 1099 1117 1155 1172 1205 1216 1241 1249 1266 1292 1312 1326 1357 1380 1391 1403 1415 1440 1446 1456 2930 2939 2955 2976 3027 3035 3036 3051 3058 3080 3081 3090 3094 3114", "to_the_nearest_spectators_Å": ["H8–O(l) 2.45", "H5–O(l) 2.57", "H16–O(l) 2.72"], "structure_Å": "Ir1 0.00 0.00 1.30; C2 -2.79 1.94 2.16; H3 -2.03 2.24 2.89; H4 -3.69 2.57 2.15; H5 -1.98 2.60 1.12; C6 -2.93 0.55 1.87; C7 -4.19 -0.13 1.48; H8 -5.18 0.30 1.63; C9 -3.90 -1.53 1.44; H10 -4.66 -2.31 1.55; C11 -2.46 -1.75 1.78; H12 -2.20 -2.68 2.29; C13 -1.91 -0.46 2.30; H14 -1.69 -0.44 3.37; C15 1.67 1.04 2.27; H16 2.32 1.73 1.72; C17 1.90 -0.38 2.27; H18 2.73 -0.82 1.71; C19 0.90 -1.15 2.94; H20 0.92 -2.23 2.77; C21 0.45 -0.66 4.30; H22 -0.43 -1.24 4.64; H23 1.25 -0.89 5.02; C24 0.15 0.85 4.27; H25 -0.90 1.06 4.55; H26 0.76 1.39 5.02; C27 0.46 1.44 2.91; H28 0.17 2.48 2.74; Ir(s) 0.75 -1.02 -1.38; Ir(s) -2.07 1.17 -0.03; Ir(s) -1.51 -1.56 -0.13; Ir(s) -2.62 3.90 -0.12; Ir(s) -3.95 -0.69 -0.66; O(l) -6.19 1.75 -0.07; O(l) -2.35 5.15 1.28; O(l) 4.96 1.19 1.39"}}, "notes": ["Ir(MeCp)(chd)* is bound differently on the clean face (Ir to 5 Ir; C to 1 Ir (×7)), so the two faces' values are of unlike states.", "In RPBE the reactant lies above the free molecule at this structure, so barriers and rates from that state mean little there."], "doubts": ["Some of these results are doubtful; see the notes after them."], "notes_on_the_results": {"doubts": ["Ir(MeCp)(chd)* has a ring that lies on the surface, and holds its Ir by only one carbon, so it's well on the way to splitting.", "In rev-vdW-DF2 1 of 6 starts of Ir(MeCp)(chd)* didn't stay as they were. The lowest of those became Ir(chd)* + (MeCp)*, 0.14 eV below the given state, which may be short-lived.", "Ir(MeCp)(chd)* on the clean face has a ring that lies on the slab, and holds its Ir by only one carbon, so it's well on the way to splitting.", "In rev-vdW-DF2 1 of 4 starts of Ir(MeCp)(chd)* on the clean face didn't stay as they were. The lowest of those became Ir(chd)* + (MeCp)*, 0.50 eV above the given state, which may be short-lived."]}, "run_times": ["a search for a fragment's layers with the learned potential PET-MAD (158 atoms): 4,424 s on 16 vCPUs (AMD EPYC).", "anneals by molecular dynamics, and relaxations with a learned potential, and not DFT (134 atoms): 85 s on one shared H100.", "relaxations with a learned potential, and not DFT (134 atoms): 1 s on one shared H100.", "rev-vdW-DF2 relaxation of a slab in our DFT code, 4 runs (134 atoms): 183 to 268 s each on 16 vCPUs (AMD EPYC, Intel Xeon).", "rev-vdW-DF2 single point on a slab in our DFT code, with a search for lower electronic states, 4 runs (134 to 162 atoms): 111 to 1,192 s each on 16 vCPUs (AMD EPYC, Intel Xeon).", "a search for a fragment's poses with the learned potential PET-MAD (148 atoms): 3,500 s on 16 vCPUs (Intel Xeon).", "a search for a step's saddles with the learned potential PET-MAD, 2 runs (148 to 162 atoms): 1,125 to 1,463 s each on 16 vCPUs (AMD EPYC).", "a search for a fragment's poses among spectators with the learned potential PET-MAD (162 atoms): 1,751 s on 16 vCPUs (AMD EPYC).", "rev-vdW-DF2 search for a saddle and its ends in our DFT code, with the learned potential PET-MAD choosing the steps (162 atoms): 3,591 s on 16 vCPUs (AMD EPYC).", "r²SCAN+rVV10 single point on a slab in our DFT code, with a search for lower electronic states, 2 runs (134 to 162 atoms): 823 to 1,151 s each on 16 vCPUs (Intel Xeon).", "optB88-vdW single point on a slab in our DFT code, with a search for lower electronic states, 2 runs (134 to 162 atoms): 161 to 332 s each on 16 vCPUs (Intel Xeon).", "RPBE single point on a slab in our DFT code, with a search for lower electronic states, 2 runs (134 to 162 atoms): 193 to 224 s each on 16 vCPUs (Intel Xeon).", "rev-vdW-DF2 force constants of an adsorbate by finite differences in our DFT code, 5 runs (162 atoms): 2,579 to 5,348 s each on 16 vCPUs (Intel Xeon)."]}